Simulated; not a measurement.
{"formula": "AuIn2S3Cl", "space_group": "R-3m", "property": "spin–orbit splittings at the band edges", "method": {"name": "r²SCAN with spin–orbit coupling", "program": "dft", "known_error": "In our tests on 11 semiconductors with no atom heavier than tellurium, r²SCAN's split-off energies were typically 5% under the measured ones (in Carrier and Wei, arXiv:cond-mat/0403409), while its gaps are usually too narrow, and its spin splittings have had only one test against measurement (Sakano et al., arXiv:1205.3005)."}, "notes": ["The bands, and so the gap, were made self-consistent with spin–orbit coupling, with no atom moved.", "The crystal has an inversion, which with time reversal keeps every level twofold, so no band's spins are split.", "Coordinates of k are in the reciprocal axes of the conventional cell."], "caution": "The crystal's structure or ground state is in some doubt; see the notes after the results.", "structure": {"cell": {"a": 7.727, "c": 18.893}, "sites": [["Au", "6c", 0, 0, 0.4199], ["In", "3a", 0, 0, 0], ["In", "9d", 0.5, 0, 0.5], ["S", "18h", 0.1523, 0.8477, 0.09], ["Cl", "6c", 0, 0, 0.2508]], "relaxed_in": "r²SCAN", "starting_structure": "a calculated one, made by putting other elements into a structure from the Materials Project or the Crystallography Open Database and relaxing it with the learned potential PET-OMat"}, "values": {"r²SCAN_gap_without_the_coupling_eV": 0.54, "r²SCAN_gap_with_the_coupling_eV": 0.48, "valence_top_at": "near k = (0, 0, 0.75)", "conduction_bottom_at": "Γ", "valence_spin_splitting_meV": 0, "valence_spin_splitting_coefficient_α_eV_Å": 0, "conduction_spin_splitting_meV": 0, "conduction_spin_splitting_coefficient_α_eV_Å": 0}, "ground_state": {"method": "r²SCAN", "program": "dft", "energy_above_hull_meV_per_atom": 48, "magnetic_order": "none"}, "notes_on_the_results": {"notes": ["Without the coupling, neither edge is a threefold level that lies clear of the other bands, so no split-off energy is given.", "The remaining notes are on the crystal's structure and ground state.", "In our tests on compounds of Rh, Ir, Pd, Pt or Au with oxygen or a halogen, so narrow a gap in r²SCAN was typically 45 to 65% narrower than HSE06's, which may itself be too wide."]}, "run_times": {"this_property": ["r²SCAN+SOC single point with band energies (14 atoms, 4×4×4 k-mesh, with a search for the band edges over many further k-points): 11 s on 16 vCPUs (Intel Xeon)."]}}